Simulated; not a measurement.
{"formula": "Cd2OS", "space_group": "Cmc2_1", "property": "Pockels effect", "method": {"name": "r²SCAN perturbation theory for χ⁽²⁾, the Raman tensors, the Born charges and the vibrations at Γ, in a clamped cell at 0 K and at low optical frequency", "program": "The DFT code, with our own scripts for combining those by Veithen, Gonze and Ghosez's formula", "known_error": "The error of these figures isn't known, since our tests against measurement counted no such run."}, "notes": ["The remaining notes are on the crystal's structure and ground state.", "The gap of an oxide of Zn, Cd, In or tetravalent Sn in r²SCAN is often half the real one."], "caution": "Some of these results are doubtful; see the notes after them.", "structure": {"cell": {"a": 3.66, "b": 13.643, "c": 6.087}, "sites": [["Cd", "4a", 0, 0.0644, 0], ["Cd", "4a", 0, 0.3306, 0.0594], ["O", "4a", 0, 0.0795, 0.6419], ["S", "4a", 0, 0.3188, 0.6351]], "relaxed_in": "r²SCAN", "starting_structure": "a calculated one from the Open Quantum Materials Database"}, "values": {"largest_r_pm_per_V": null, "largest_n3r_pm_per_V": null, "largest_n3r_over_the_permittivity_along_the_field_pm_per_V": null}, "ground_state": {"method": "r²SCAN", "program": "dft", "energy_above_hull_meV_per_atom": 94, "magnetic_order": "none"}, "notes_on_the_results": {"notes": ["This run failed a check, so its figures are only in these notes, as calculated, and aren't given as values. In r²SCAN the least direct gap is only 0.59 eV, under our limit of 0.7 eV, below which a response of third order depends strongly on the gap, and may not be converged.", "The electrons' response keeps r²SCAN's own gap, which is about 0.5 eV on its k-mesh, though a mesh can miss the band edges. The cell is clamped, as above its acoustic resonances, so the part that a piezoelectric strain adds is left out.", "r in pm/V, with its electrons' and its ions' parts in brackets, and x, y and z along a, b and c: r₃₃ = −2.73 (−3.78, +1.05), r₁₃ = +0.72 (+0.33, +0.40), r₅₁ = +0.37 (+0.35, +0.02), r₄₂ = +0.26 (+0.02, +0.24), r₂₃ = +0.14 (+0.02, +0.12), and symmetry gives the rest.", "The largest coefficient for any polarisation of the light and direction of the field is 2.73 pm/V, for light polarised along c and a field along c. The clamped permittivity along that field is 12.5.", "Of that coefficient, taken as positive, the electrons give +3.78 pm/V and the ions −1.05. The ions' largest parts come from the vibrations at 252 cm⁻¹ (−0.81 pm/V, with its kinetic energy 78% on S and 18% on Cd), 198 cm⁻¹ (+0.35 pm/V, with 82% on S and 17% on Cd) and 386 cm⁻¹ (−0.24 pm/V, with 88% on O).", "The electrons' refractive index n at low frequency is 2.584 for light polarised along a, 2.514 along b and 2.481 along c. A field E changes the refractive index n by −n³rE/2.", "The product n³r reaches 41.7 pm/V, for about the same light and field as r.", "The ratio of n³r to the clamped permittivity along the field reaches 3.33 pm/V, for about the same light and field as r.", "The remaining notes are on the crystal's structure and ground state.", "Another structure of this formula, one from Alexandria in space group I-42d, lies 22 meV per atom below the crystal."]}, "run_times": {"this_property": ["r²SCAN DFPT Raman tensors and χ⁽²⁾ with their ground state (8 atoms, 196 k-points, 847-point k-mesh for the density and further k-points of its own for the field's response): 7.7 min on 16 vCPUs (Intel Xeon).", "r²SCAN DFPT Γ-point phonons, permittivity and Born charges with their ground state (8 atoms, 240 k-points, further k-points of its own for the field's response): 2.1 min on 16 vCPUs (Intel Xeon).", "Together these used 2.6 vCPU-hours."]}}